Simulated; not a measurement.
{"formula": "RbAcSnS4", "space_group": "P2_1/m", "property": "phonon spectrum", "method": {"name": "harmonic phonons by finite displacements in r²SCAN+rVV10", "program": "Our DFT code for the forces and phonopy 4.13 for the interpolation, with our own scripts for the force constants and sums", "known_error": "In our tests of r²SCAN, 11 of 136 crystals with a measured structure had an imaginary mode, and in 7 crystals whose lowest mode was at 20i to 73i cm⁻¹, VASP's lay within 9 cm⁻¹ of it."}, "notes": ["The force constants are from frozen waves at 8 distinct wavevectors, on a superlattice that is at least 13 Å across.", "The LO–TO splitting is from Born charges and ε∞ found by perturbation theory in our DFT code with r²SCAN.", "The optical frequencies at Γ are without the shift of the longitudinal modes.", "The zone's boundary is listed only where a wave doubles the cell.", "The dispersion's lines are in the reciprocal axes of the conventional cell, and run from Γ up to the wave that doubles the primitive cell. A point with * is interpolated, which is least sure for the lowest branches, and can make a real mode imaginary. At ζ = 0 the longitudinal modes have their shift for that direction.", "A negative frequency is an imaginary one.", "Wavevectors q are in the reciprocal axes of the conventional cell.", "The vibrations are calculated without spin–orbit coupling, which can shift them with such heavy atoms.", "The remaining notes are on the crystal's structure and ground state.", "The gap in r²SCAN+rVV10 is typically 20 to 30% too narrow, by our tests."], "caution": "Some of these results are doubtful; see the notes after them.", "values": {"has_imaginary_modes": true, "most_imaginary_frequency_cm-1": -60, "most_imaginary_at": "Γ", "highest_frequency_cm-1": 401, "optical_frequencies_at_gamma_cm-1": [-60, 41, 51, 52, 52, 57, 61, 66, 72, 75, 90, 90, 95, 95, 97, 112, 119, 122, 134, 154, 162, 164, 168, 175, 181, 191, 198, 210, 217, 231, 245, 347, 348, 350, 358, 366, 367, 384, 384], "highest_longitudinal_frequency_at_gamma_cm-1": 401, "frequencies_at_zone_boundary_cm-1": {"q = (0, 0, 1/2)": [-60, 18, 25, 38, 39, 46, 46, 57, 61, 64, 65, 70, 82, 83, 91, 96, 96, 97, 111, 119, 121, 134, 157, 160, 166, 168, 175, 179, 191, 198, 219, 226, 231, 248, 347, 348, 350, 361, 367, 375, 386, 387], "q = (1/2, 0, 1/2)": [-55, -28, 26, 30, 38, 46, 60, 62, 63, 68, 68, 75, 78, 86, 88, 94, 96, 102, 106, 109, 110, 144, 159, 164, 167, 168, 169, 178, 200, 206, 214, 221, 237, 254, 347, 348, 352, 356, 363, 368, 385, 400], "q = (1/2, 0, 0)": [-55, -28, 43, 43, 45, 46, 55, 57, 58, 66, 69, 70, 79, 81, 90, 97, 97, 101, 107, 109, 111, 144, 156, 162, 167, 169, 170, 180, 198, 204, 212, 226, 239, 258, 347, 348, 352, 358, 362, 367, 391, 394], "q = (0, 1/2, 0)": [20, 20, 37, 37, 51, 51, 56, 56, 61, 61, 69, 69, 85, 85, 91, 91, 98, 98, 118, 118, 135, 135, 159, 159, 177, 177, 188, 188, 195, 195, 216, 216, 224, 224, 352, 352, 358, 358, 375, 375, 380, 380], "q = (0, 1/2, 1/2)": [23, 23, 42, 42, 53, 53, 60, 60, 61, 61, 69, 69, 83, 83, 89, 89, 97, 97, 117, 117, 133, 133, 160, 160, 181, 181, 189, 189, 195, 195, 216, 216, 223, 223, 353, 353, 358, 358, 374, 374, 381, 381], "q = (1/2, 1/2, 0)": [37, 37, 46, 46, 49, 49, 57, 57, 60, 60, 72, 72, 82, 82, 89, 89, 102, 102, 107, 107, 134, 134, 161, 161, 177, 177, 189, 189, 199, 199, 212, 212, 230, 230, 352, 352, 357, 357, 372, 372, 384, 384], "q = (1/2, 1/2, 1/2)": [38, 38, 46, 46, 52, 52, 54, 54, 57, 57, 71, 71, 83, 83, 90, 90, 102, 102, 107, 107, 133, 133, 162, 162, 178, 178, 190, 190, 198, 198, 211, 211, 230, 230, 352, 352, 357, 357, 371, 371, 385, 385]}, "dispersion_cm-1": {"(ζ, 0, 0)": {"ζ = 0": [-60, 0, 0, 0, 41, 51, 52, 52, 58, 61, 66, 72, 75, 90, 90, 95, 95, 98, 112, 122, 130, 134, 154, 163, 164, 168, 175, 181, 198, 207, 217, 231, 231, 260, 347, 348, 349, 360, 366, 367, 384, 396], "ζ = 1/4*": [-58, -18, 24, 40, 40, 50, 52, 55, 58, 64, 64, 69, 77, 86, 90, 93, 95, 100, 111, 115, 121, 139, 155, 162, 167, 168, 173, 181, 197, 205, 214, 229, 236, 259, 347, 348, 350, 359, 363, 368, 387, 396], "ζ = 1/2": [-55, -28, 43, 43, 45, 46, 55, 57, 58, 66, 69, 70, 79, 81, 90, 97, 97, 101, 107, 109, 111, 144, 156, 162, 167, 169, 170, 180, 198, 204, 212, 226, 239, 258, 347, 348, 352, 358, 362, 367, 391, 394]}, "(0, ζ, 0)": {"ζ = 0": [-14, 0, 0, 0, 41, 51, 52, 57, 60, 61, 66, 72, 75, 90, 90, 95, 95, 97, 114, 119, 122, 134, 154, 162, 164, 175, 181, 191, 198, 199, 210, 217, 231, 245, 348, 349, 358, 366, 366, 367, 384, 384], "ζ = 1/4*": [-11, 18, 30, 36, 46, 51, 56, 57, 58, 59, 66, 74, 74, 89, 91, 94, 96, 98, 117, 119, 122, 138, 157, 161, 167, 180, 182, 190, 191, 206, 210, 214, 226, 239, 350, 352, 356, 362, 369, 372, 382, 383], "ζ = 1/2": [20, 20, 37, 37, 51, 51, 56, 56, 61, 61, 69, 69, 85, 85, 91, 91, 98, 98, 118, 118, 135, 135, 159, 159, 177, 177, 188, 188, 195, 195, 216, 216, 224, 224, 352, 352, 358, 358, 375, 375, 380, 380]}, "(0, 0, ζ)": {"ζ = 0": [-60, 0, 0, 0, 41, 51, 52, 52, 57, 61, 66, 72, 75, 90, 92, 95, 95, 108, 112, 119, 122, 134, 154, 163, 164, 168, 175, 181, 191, 198, 217, 226, 231, 249, 347, 348, 349, 360, 367, 375, 384, 389], "ζ = 1/4*": [-60, 12, 16, 26, 41, 47, 52, 55, 56, 63, 66, 71, 76, 90, 91, 93, 95, 104, 112, 119, 121, 134, 156, 161, 165, 168, 175, 180, 191, 198, 218, 226, 231, 248, 347, 348, 350, 361, 367, 375, 385, 388], "ζ = 1/2": [-60, 18, 25, 38, 39, 46, 46, 57, 61, 64, 65, 70, 82, 83, 91, 96, 96, 97, 111, 119, 121, 134, 157, 160, 166, 168, 175, 179, 191, 198, 219, 226, 231, 248, 347, 348, 350, 361, 367, 375, 386, 387]}}, "density_of_states": {"bin_width_cm-1": 25, "percent_of_modes": [2, 9, 16, 13, 7, 3, 8, 9, 7, 4, 1, 0, 0, 2, 12, 5, 0], "percent_imaginary": 1.8}, "mean_frequency_cm-1": null, "zero_point_energy_meV_per_atom": null, "vibrational_entropy_J_per_K_mol_atoms": null, "isochoric_heat_capacity_J_per_K_mol_atoms": null}, "structure": {"cell": {"a": 7.062, "b": 6.893, "c": 9.044, "beta": 107.61}, "sites": [["Rb", "2e", 0.2344, 0.25, 0.4367], ["Ac", "2e", 0.2656, 0.25, 0.9427], ["Sn", "2e", 0.719, 0.25, 0.8118], ["S", "2e", 0.9208, 0.25, 0.0787], ["S", "2e", 0.9213, 0.25, 0.6471], ["S", "4f", 0.4904, 0.5135, 0.7781]], "relaxed_in": "r²SCAN+rVV10", "starting_structure": "a calculated one from the Alexandria database"}, "ground_state": {"method": "r²SCAN+rVV10", "program": "our DFT code", "energy_above_hull_meV_per_atom": 14, "magnetic_order": "none"}, "notes_on_the_results": {"notes": ["There are imaginary modes at 4 of the 8 wavevectors that were calculated. The lowest calculated mode is 60i cm⁻¹ at Γ. It has 77% of its kinetic energy on S and 21% on Ac, and moves the atoms mostly along b. S moves furthest. So the crystal would distort at 0 K, unless zero-point motion prevents it. Heat can make such a structure stable, which harmonic phonons can't show.", "The sums over the modes don't count as values, since they need every mode to be real. With every imaginary mode, which is 1.8% of all, taken as a real one of the same size, the sums over the zone give a mean frequency of 164 cm⁻¹, a zero-point energy of 30.5 meV per atom, and at 298 K an entropy of 38.7 and a heat capacity of 23.2 J/(K·mol of atoms). The lowest gap in the spectrum runs from 144 to 154 cm⁻¹."]}, "run_times": {"this_property": ["Our DFT code, r²SCAN+rVV10 single point (14 atoms, 48 k-points): 3.1 min on 4 vCPUs (Intel Xeon).", "Our DFT code, r²SCAN+rVV10 single point, 109 runs: from 1.7 min (14 atoms, 48 k-points) to 6.4 min (28 atoms, 24 k-points) on 16 vCPUs, summing to 7.1 h.", "Our DFT code, r²SCAN DFPT permittivity and Born charges with their ground state (14 atoms, 36 k-points, 6×6×6 k-mesh for the field's response in a reduced basis): 7.0 min on 16 vCPUs (Intel Xeon).", "phonopy, phonon spectrum and thermal properties from given force constants (14 atoms): 7 s on 4 vCPUs (Intel Xeon).", "phonopy, phonon density of states from given force constants (14 atoms): 2 s on 4 vCPUs (Intel Xeon).", "phonopy, phonon dispersion from given force constants (14 atoms): 2 s on 4 vCPUs (Intel Xeon).", "Together these used 115 vCPU-hours."]}}